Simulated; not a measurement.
{"formula": "Pb0.625Fe0.375S", "space_group": "Fm-3m", "property": "random alloy", "of": {"alloy": "Pb1-xFexS", "x": 0.375}, "method": {"name": "r²SCAN+rVV10 on a special quasirandom cell of 64 atoms, at 0 K and without the entropy of mixing; the gap is HSE06's without spin–orbit coupling, from that cell's highest filled level to its lowest empty one", "program": "The DFT code, and icet 4.0 for the arrangement", "known_error": "In our tests on 44 magnetic insulators of 3d metals, HSE06 missed the measured gap, mostly an edge of absorption, by 0.7 eV on average, and was usually too wide."}, "notes": ["The gap is that of one small arrangement, whose outermost levels may lie on a few atoms, so it can differ in a larger cell.", "The cell's spins were started in the antiferromagnetic order that was found for FeS. No other start was tried, so a lower state may exist, and a real alloy's spins may be disordered. The mixing energy is taken from each end member's own lowest state, which for PbS has no moments.", "Without a U, r²SCAN's gap in a compound with moments on an open d shell can be several times too narrow, or missing.", "HSE06 can hold up the moments of an open d shell, and open a false gap in a compound that is really a metal, or make a real gap far too wide.", "r²SCAN+rVV10 can choose the wrong magnetic order for an end member, or give one to a crystal that really has none.", "Spin–orbit coupling is left out, which may narrow the gap.", "The distances are means over each shared site's 6 nearest atoms in the structure that is given, and leave out any bond that the cell has formed since."], "caution": "Some of these results are doubtful; see the notes after them.", "structure": {"cell": {"a": 5.737}, "sites": [[{"Pb": 0.625, "Fe": 0.375}, "4a", 0, 0, 0], ["S", "4b", 0.5, 0.5, 0.5]], "relaxed_in": "r²SCAN+rVV10", "starting_structure": "one between the relaxed PbS and FeS, both begun in the structure of PbS, which is a measured one from the Crystallography Open Database"}, "values": {"band_gap_eV": 1.5, "mixing_energy_meV_per_atom": 84.1, "interaction_parameter_eV_per_shared_site": 0.717, "formation_energy_eV_per_atom": -0.483, "net_spin_moment_μB_per_atom": null, "mean_sizes_of_spin_moments_in_atomic_spheres_μB": {"Fe": 3.26}, "density_g_per_cm3": 6.45, "volume_Å3_per_atom": 23.49, "volume_above_vegards_law_percent": 9.8, "mean_lengths_of_the_given_structures_bonds_Å": {"Pb–S": 3.01, "Fe–S": 2.82}}, "ground_state": {"method": "r²SCAN+rVV10", "program": "dft", "energy_above_hull_meV_per_atom": 136}, "notes_on_the_results": {"notes": ["Those differ slightly, which adds to the error of any difference between the runs, and can by itself fail a check.", "The cell didn't keep the structure that is given, since its atoms moved up to 1.3 Å from their sites and it was strained by 6%, so its values are those of a distorted form.", "By a learned potential, FeS would distort in this structure and gain 211 meV per atom. Its energy and volume leave that out, while the alloy's cell was free to distort, so the mixing energy may be too low, and the departure from Vegard's law may be the distortion's.", "Among measured and predicted phases the hull is of PbS (Fm-3m) and FeS (P4/nmm), and lies 52 meV per atom below the end members in this structure, from which the mixing energy is taken.", "The cell's net moment of 0.12 μB per atom doesn't count as a value, since it depends on how this one arrangement shares the atoms between the two directions of spin.", "Two Fe atoms in the cell lie only 2.86 Å apart, against 3.57 for the nearest two of Pb, so its values may be those of bonded pairs.", "The structure is the supercell's average, in PbS's symmetry, and the atoms lie up to 1.29 Å from its sites. A learned potential took the relaxation's first steps, and DFT finished it.", "The formation energy is relative to fcc Pb, ferromagnetic bcc Fe and orthorhombic S₈."]}, "run_times": {"this_property": ["r²SCAN+rVV10 single point, 2 runs (2 atoms, 6×6×6 k-mesh): 3 s and 5 s (spin-polarised) on 4 vCPUs (Intel Xeon 6975P-C).", "r²SCAN+rVV10 relaxation, 2 runs (2 atoms): 5 s (7×7×7 k-mesh, 5 steps) and 5 s (9×9×9 k-mesh, 4 steps) on 4 vCPUs (Intel Xeon 6975P-C).", "r²SCAN+rVV10 single point with band energies, 2 runs (2 atoms, 432 k-points): 3 s (bands at 12 k-points) and 9 s (bands at 97 k-points) on 4 vCPUs.", "r²SCAN+rVV10+SOC single point with band energies, 2 runs (2 atoms, 6×6×6 k-mesh): 3 s (bands at 7 k-points) and 6 s (with a search for the band edges over many further k-points) on 4 vCPUs.", "The learned potential PET-OMat, first guess at the structure, which DFT may not use (2 atoms): 7 s on 4 vCPUs (AMD EPYC).", "r²SCAN+rVV10 single point, 3 runs: from 6 s (2 atoms, 7×7×7 k-mesh, spin-polarised) to 19 s (4 atoms, 192 k-points, spin-polarised) on 4 vCPUs (Intel Xeon), summing to 33 s.", "r²SCAN+rVV10 single point (64 atoms, 72 k-points, spin-polarised): 21 min on 16 vCPUs (Intel Xeon).", "r²SCAN+rVV10 relaxation, 3 runs (2 atoms, spin-polarised): from 12 s (10×10×10 k-mesh, 2 steps) to 80 s (15×15×15 k-mesh, 8 steps) on 4 vCPUs (Intel Xeon), summing to 2.2 min.", "r²SCAN+rVV10 relaxation, 5 runs (spin-polarised): from 16 s (2 atoms, 19×19×19 k-mesh, 4 steps) to 78 s (4 atoms, 576 k-points, 8 steps) on 16 vCPUs (Intel Xeon), summing to 3.9 min.", "r²SCAN+rVV10 single point, 12 runs (spin-polarised): from 5 s (2 atoms, 12×12×12 k-mesh, light settings) to 60 s (4 atoms, 864 k-points, light settings) on 4 vCPUs (Intel Xeon), summing to 4.2 min.", "r²SCAN+rVV10 relaxation, 4 runs (spin-polarised): from 37 s (4 atoms, 3,610 k-points, 7 steps) to 28 min (64 atoms, 36 k-points, 2 steps) on 16 vCPUs, summing to 31 min.", "r²SCAN+rVV10 single point with band energies (4 atoms, 4,000 k-points, bands at 396 k-points, spin-polarised): 19 s on 16 vCPUs (Intel Xeon).", "The learned potential PET-OMat, relaxations of the shaken end members, with the choice of their supercell (64 atoms): 97 s on 4 vCPUs (AMD EPYC).", "icet and the learned potential PET-OMat, search for a special quasirandom structure, and its relaxation to start DFT from (64 atoms): 68 s on 4 vCPUs (AMD EPYC).", "r²SCAN+rVV10 relaxation, unconverged, 3 runs (64 atoms, 36 k-points, spin-polarised): from 40 min (6 steps) to 59 min (7 steps) on 16 vCPUs (Intel Xeon), summing to 2.4 h.", "r²SCAN+rVV10 single point with band energies, 2 runs (64 atoms, 72 k-points, spin-polarised): 39 min (bands at 14 k-points) and 46 min (bands at 97 k-points) on 16 vCPUs (Intel Xeon).", "HSE06 single point with band energies (64 atoms, 4 k-points, bands at 1 k-point, spin-polarised): 8.7 min on 32 vCPUs (Intel Xeon).", "Together these used 81 vCPU-hours.", "Of these, the runs added for a random alloy's supercell (methods run: r²SCAN+rVV10, a learned potential, HSE06) used 81 vCPU-hours.", "A calculation may also rest on runs that weren't added for it.", "Its runs, timed or not, include those on its pure end members."]}}